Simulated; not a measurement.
{"formula": "TaVPd4", "space_group": "Pmmm", "property": "magnetocrystalline anisotropy and orbital moments", "method": {"name": "r²SCAN with spin–orbit coupling, in the projected form, by second variation, summed by tetrahedra", "program": "dft", "known_error": "On 20 ferromagnetic metals in our tests, given their measured structures and orders, it had the measured easy direction for 16 and the anisotropy constant within a factor of two for 10, but another order can reverse its sign. r²SCAN has no unique form for spins that can tilt. On 60 random magnets with small cells, in the DFT code but with smearing, older PAW data and coarser k-meshes, the spin–orbit part in its multicollinear form, which we trust less, differed from the projected form's by a median of 21%, and had the other sign for 6. In the projected form, second variation came within 10% of self-consistent runs for 56 of the 58 of those that had both."}, "notes": ["With so heavy an element, second variation can be a third off a self-consistent result.", "The anisotropy is for 0 K, and includes the dipolar energy. We haven't tested the orbital moments against measurements.", "An element's sites are numbered as they come in the structure.", "The remaining notes are on the crystal's structure and ground state.", "r²SCAN can give a metal moments that are too large, or that the real one lacks, and can choose the wrong order."], "values": {"anisotropy_constant_MJ_per_m3": 0.23, "anisotropy_energy_meV_per_magnetic_atom": 0.13, "easy_axis": "a", "hard_axis": "c", "direction_is_clear_of_the_k_point_error": true, "orbital_moments_μB": {"spins along a": {"V": 0.031, "Pd2": 0.011}, "spins along b": {"V": -0.003, "Pd2": 0.011}}}, "structure": {"cell": {"a": 2.813, "b": 3.843, "c": 8.344}, "sites": [["Ta", "1a", 0, 0, 0], ["V", "1h", 0.5, 0.5, 0.5], ["Pd", "2q", 0, 0, 0.3381], ["Pd", "2t", 0.5, 0.5, 0.168]], "relaxed_in": "r²SCAN", "starting_structure": "a calculated one from the Open Quantum Materials Database"}, "ground_state": {"method": "r²SCAN", "program": "dft", "energy_above_hull_meV_per_atom": 29, "magnetic_order": "antiferromagnetic"}, "notes_on_the_results": {"notes": ["In the calculated order, spins are opposed in all of the V–V pairs at 2.81 Å and in all at 3.84 Å. The real crystal's pattern can be another.", "Spin–orbit coupling is added to the collinear state by second variation. In r²SCAN the spin moments within atomic spheres are V ±1.71, Pd2 ±0.07 μB.", "The easiest direction is a. Spins along b cost 0.128 meV per magnetic atom more, and along c, the hardest, 0.412. The barrier between the first two is K = 0.227 MJ/m³, to within about 0.034 from the k-points and how they are summed.", "In meV per magnetic atom, the energy along b less that along a is made of +0.184 from spin–orbit coupling in second variation with smearing, −0.038 from removing the smearing and −0.018 from the dipolar fields between the atoms (without a sample's shape). Half the change in each element's spin–orbit energy is Ta +0.075, V −0.087, Pd +0.163. That splits what two elements cause together equally between them, and would add up to the first part if second order were exact.", "Orbital moments are means over a site's atoms, projected on orthogonalised (Löwdin) atomic orbitals, in second variation, and positive where parallel to the atom's spin.", "The dipolar part is summed over the spin density of the run without spin–orbit coupling. It leaves out each atom's field on itself, taking an atom to be all the points that lie nearest to it.", "In its projected form, r²SCAN sees the spin density only along the direction that is being tested, so a tilt of the spins away from that direction has no exchange field.", "The finest k-mesh has 2,048 points. The directions' energies are summed on it by tetrahedra, which have no smearing but converge more slowly with the k-mesh. The density, the spin and orbital moments and the elements' shares have a Gaussian smearing of 0.1 eV. The PAW data and the cutoff, of 429 eV, are the defaults of the DFT code."]}, "run_times": {"this_property": ["r²SCAN single point (12 atoms, 256 k-points, spin-polarised): 41 s on 8 vCPUs (Intel Xeon).", "NumPy and SciPy, dipolar sum over the spin density: 7 s on 8 vCPUs (Intel Xeon).", "r²SCAN single point with force-theorem magnetic anisotropy, continued from the converged state (12 atoms, 256 k-points, 2,048-point k-mesh for the non-self-consistent bands, spin-polarised): 6.8 min on 8 vCPUs (Intel Xeon).", "Together these used 60 vCPU-minutes."]}}